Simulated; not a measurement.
{"formula": "Th2Co7", "space_group": "P6_3/mmc", "property": "orbital make-up of the electronic states", "method": {"name": "r²SCAN, with Löwdin's projections of the states", "program": "our DFT code", "known_error": "In our tests on 61 crystals, our DFT code and VASP agreed within 0.05 eV on a centre and 1 point on a share nine times in ten, but another choice of orbitals often changes a share by 10 to 60% of itself, and typically moves a centre by 0.1 eV, or by 0.3 for an early metal's d and 0.7 for a metal's p."}, "notes": ["Our DFT code projects the states on free atoms' orbitals, made orthogonal by Löwdin's method, and our own script averages over energy, so counts and shares are approximate.", "A shell's centre is the mean energy of the middle 80% of its filled states, over all its element's atoms, and its marks are the means around their 10% and 90% points. Its count includes its share of the bonds, so a formally empty shell has one too.", "Energies are from the Fermi level, and states are counted down to −12 eV, or −17 for Th 6d. A shell may have gaps between its marks, so its centre is a mean and needn't be a level. Weight in a distant band can pull a mark far out, and the centre too.", "Densities of states are of both spins, and are converged to about 5%, except beside narrow peaks and in dips. Those at the Fermi level are averaged over about 0.1 eV, so beside a steep edge they take in its tail.", "The rest of the states lies in shells that aren't named, such as most elements' outer s, or in no orbital, as between the atoms. Most metals' empty p shells aren't projected on, so their neighbours' counts and shares take in part of that weight.", "The d shell of Th is wide enough to take in part of the neighbours' states, so its weight in the filled states and at the Fermi level can be too high.", "The f shell of Th is empty in the free atom, so its count is mixed in from other states, and its weight in the filled states and at the Fermi level depends much on the projection.", "These states are calculated without spin–orbit coupling, which would split Th 5f and Th 6d.", "The remaining notes are on the crystal's structure and ground state.", "r²SCAN puts the magnetic metals Cr, Fe and Co too low in energy beside many of their compounds, so one that has been made can seem unstable, most of all where that element is among its competing phases.", "r²SCAN can give a metal moments that are too large, or that the real one lacks, and can choose the wrong order."], "caution": "The crystal's structure or ground state is in some doubt; see the notes after the results.", "values": {"filled_shells": {"Th 6d": {"electrons_per_atom": 3.2, "centre_eV": -2.99, "lower_mark_eV": -5.1, "upper_mark_eV": -0.8}, "Th 5f": {"electrons_per_atom": 0.7, "centre_eV": -1.79, "lower_mark_eV": -3.7, "upper_mark_eV": -0.3}, "Co 3d": {"electrons_per_atom": 7.8, "centre_eV": -2.32, "lower_mark_eV": -4.0, "upper_mark_eV": -0.7}}, "states_at_the_fermi_level_per_eV_per_atom": 0.98, "mean_states_per_eV_per_atom_in_ranges_from_the_fermi_level": {"−1.5 to 0 eV": 1.26, "−0.3 to 0 eV": 1.11, "0 to 0.3 eV": 1.02, "0 to 1.5 eV": 0.99}, "shares_at_the_fermi_level_percent": {"Co 3d": 76, "Th 6d": 10, "Th 5f": 5, "the rest": 9}, "states_at_the_fermi_level_per_eV_per_atom_of_its_element": {"Th 6d": 0.45, "Th 5f": 0.22, "Co 3d": 0.95}}, "structure": {"cell": {"a": 4.915, "c": 25.343}, "sites": [["Th", "4f", "1/3", "2/3", 0.0311], ["Th", "4f", "1/3", "2/3", 0.1756], ["Co", "2a", 0, 0, 0], ["Co", "4e", 0, 0, 0.1681], ["Co", "4f", "1/3", "2/3", 0.6672], ["Co", "6h", 0.8334, 0.6668, 0.25], ["Co", "12k", 0.1658, 0.3316, 0.5891]], "relaxed_in": "r²SCAN", "starting_structure": "a calculated one from the Materials Project"}, "ground_state": {"method": "r²SCAN", "program": "our DFT code", "energy_above_hull_meV_per_atom": 53, "magnetic_order": "ferromagnetic", "kind_of_order_is_decided_in_this_method": false}, "notes_on_the_results": {"notes": ["Within 1.5 eV of the Fermi level the density of states, per eV and atom and averaged over about 0.1 eV, is highest (1.73) at the lower end of that range. Within 1.5 eV of the Fermi level it is lowest (0.69) at the upper end of that range.", "The remaining notes are on the crystal's structure and ground state.", "The magnetic order is undecided, since the lowest states are too close to rank with confidence."]}, "run_times": {"this_property": ["Our DFT code, r²SCAN single point with density of states (36 atoms, 192 k-points, 768-point k-mesh for the density of states, spin-polarised): 12 min on 16 vCPUs (Intel Xeon)."]}}